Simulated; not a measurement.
{"formula": "KNa2P3O6N3H3·2H2O", "space_group": "P-1", "property": "band gap under pressure", "method": {"name": "r²SCAN, from cells of slightly less and more volume with the shape and atoms relaxed, at 0 K", "program": "dft", "known_error": "In our tests of r²SCAN on nine mostly stiff crystals without moments, the gap's dE/d ln V was on average 1.0 eV from the measured one and its dE/dP 7 meV per GPa, though a soft crystal's error per GPa can be many times that."}, "notes": ["The remaining notes are on the crystal's structure and ground state.", "The gap in r²SCAN is typically 20 to 30% too narrow, by our tests."], "values": {"gap_slope_with_pressure_meV_per_GPa": 135, "gap_slope_with_log_volume_eV": -4.29, "least_direct_gap_slope_with_log_volume_eV": -4.33, "hydrostatic_bulk_modulus_GPa": 31.8}, "structure": {"cell": {"a": 7.904, "b": 7.984, "c": 8.479, "alpha": 76.31, "beta": 83.3, "gamma": 77.03}, "sites": [["K", "2i", 0.1199, 0.214, 0.4502], ["Na", "2i", 0.3508, 0.3477, 0.0055], ["Na", "2i", 0.4277, 0.4863, 0.3342], ["P", "2i", 0.0518, 0.6643, 0.151], ["P", "2i", 0.2493, 0.7904, 0.8449], ["P", "2i", 0.2883, 0.9111, 0.1398], ["O", "2i", 0.1399, 0.3226, 0.8024], ["O", "2i", 0.1781, 0.4961, 0.2089], ["O", "2i", 0.1968, 0.8813, 0.6748], ["O", "2i", 0.2605, 0.0892, 0.1794], ["O", "2i", 0.269, 0.5568, 0.5647], ["O", "2i", 0.4004, 0.6371, 0.8659], ["O", "2i", 0.4446, 0.7722, 0.1964], ["O", "2i", 0.4531, 0.1959, 0.5109], ["N", "2i", 0.0737, 0.7194, 0.9468], ["N", "2i", 0.1091, 0.8272, 0.2182], ["N", "2i", 0.2875, 0.9416, 0.9364], ["H", "2i", 0.0048, 0.927, 0.2264], ["H", "2i", 0.0416, 0.2149, 0.1026], ["H", "2i", 0.2218, 0.4769, 0.658], ["H", "2i", 0.2457, 0.6717, 0.5924], ["H", "2i", 0.2573, 0.0702, 0.8759], ["H", "2i", 0.4439, 0.8707, 0.5368], ["H", "2i", 0.4838, 0.1976, 0.6192]], "relaxed_in": "r²SCAN", "starting_structure": "a calculated one from the Materials Project"}, "ground_state": {"method": "r²SCAN", "program": "dft", "energy_above_hull_meV_per_atom": 62, "band_gap_eV": 5.63, "magnetic_order": "none"}, "notes_on_the_results": {"notes": ["With 2% less and more volume (steps of 0.02 in ln V), and the shape and atoms relaxed, the pressure changes by +0.68 and −0.59 GPa, which is a bulk modulus of 31.8 GPa. Each 1% of volume changes a by 0.43%, b by 0.37% and c by 0.33%, and the angles too.", "The r²SCAN gap changes by +84 meV when squeezed and by −87 meV when stretched, so dE/d ln V is −4.29 eV and dE/dP is 134.8 meV per GPa.", "The least direct gap changes by +87 meV when squeezed and by −86 meV when stretched, so its dE/d ln V is −4.33 eV and its dE/dP is 136.0 meV per GPa."]}, "run_times": {"this_property": ["r²SCAN relaxation in a fixed cell, 11 runs (48 atoms, 80 k-points): from 30 s (2 steps) to 77 s (5 steps) on 16 vCPUs (AMD EPYC), summing to 10 min.", "r²SCAN single point with band energies, 3 runs (48 atoms, 3×3×3 k-mesh): from 11 s (bands at 52 k-points) to 22 s (bands at 53 k-points) on 16 vCPUs (AMD EPYC), summing to 51 s.", "Together these used 3.0 vCPU-hours."]}}